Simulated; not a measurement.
{"formula": "ZrTe2", "space_group": "R-3m", "property": "optical response and colour of a metal", "method": {"name": "r²SCAN+rVV10", "program": "dft", "known_error": "In our tests on 21 metals, its reflectance near 633 nm missed the measured one by 4 percentage points in the median, but by 19 to 28 in copper, TiN and AuAl₂, and in an earlier test by 38 in VN."}, "notes": ["The spectrum is that of independent particles, without local fields or spin–orbit coupling. The free electrons' damping isn't calculated, but taken as 0.1 eV. The transitions between bands are smeared by 0.1 eV, and their lifetimes, which would smooth peaks and dips, are left out.", "A reflectance is a flat surface's at normal incidence, and the colour is that of its mirror reflection in daylight. They and ε are means over polarisations. The film is free-standing and has that mean ε, and the sunlight is AM1.5G. The sphere is far smaller than the wavelength, and a value for a range is a mean over photon energy. The dip is the lowest clear local minimum from 390 to 750 nm, and its place is only rough.", "Local fields would change ε most for light polarised perpendicular to its layers.", "The lowest plasmon is taken as the first energy at which ε₁ rises through zero with an ε₂ under 2, or under 5 if that zero is sharp. The strongest peak of energy loss can lie far higher."], "values": {"unscreened_plasma_energy_of_free_electrons_eV": 1.84, "least_unscreened_plasma_energy_over_polarisations_eV": 0.78, "polarisation_of_plasmon_and_onset": "across c", "lowest_plasmon_eV": 0.48, "interband_onset_eV": null, "width_of_clear_window_above_plasmon_eV": 0.24, "reflectance_percent": {"450 nm": 23, "550 nm": 26, "633 nm": 48, "650 nm": 50}, "permittivity_at_633_nm": {"ε1": -0.92, "ε2": 6.1}, "dip_in_reflectance": {"wavelength_nm": 480, "reflectance_percent": 20}, "interband_ε2": {"0.5 eV": 0.06, "0.75 eV": 1.3, "1 eV": 10, "1.25 eV": 29, "1.5 eV": 25, "2 eV": 5.6, "3 eV": 4.9, "5 eV": 9.3}, "plasmonic_quality_−ε1/ε2_at_633_nm": 0.15, "colour_CIELAB": {"L*": 62, "a*": 18, "b*": 12, "C*": 22}, "sunlight_absorbed_by_an_opaque_piece_percent": 59, "daylight_through_a_10_nm_film_percent": 63, "width_of_hyperbolic_range_eV": 0.13, "absorption_of_a_small_sphere_in_water_um2_per_um3": {"400 to 700 nm": 18, "700 to 1350 nm": 3.8}, "mean_interband_ε2_from_800_to_2500_nm": 14}, "structure": {"cell": {"a": 3.989, "c": 20.943}, "sites": [["Zr", "3a", 0, 0, 0], ["Te", "6c", 0, 0, 0.2487]], "relaxed_in": "r²SCAN+rVV10", "starting_structure": "a calculated one from the Alexandria database"}, "ground_state": {"method": "r²SCAN+rVV10", "program": "dft", "energy_above_hull_meV_per_atom": 15, "magnetic_order": "none"}, "notes_on_the_results": {"notes": ["The free electrons' plasma energy is 1.84 eV (2.2 across c and 0.8 along c). The plasmon is given for light polarised across c, where the crystal conducts best. With the transitions between bands, the lowest plasmon lies at 0.48 eV, where that polarisation's ε₁ rises through zero and ε₂, with the free electrons' part, is 4.3. With such a loss a zero counts only if its width is under a fifth of its energy, and this one's width is 0.08 eV, which depends on the assumed damping. By axis, the lowest plasmons are: 0.48 eV across c and none under 8 eV (a zero at 0.21 eV is too damped) along c.", "Up to 8 eV, the mean ε₂ of the transitions between bands has local peaks of 32 at 1.4 eV and 12 at 4.4 eV. For light polarised across c, the ε₂ of the transitions between bands is already over 1 at 0.3 eV, the lowest energy that is looked at, so no onset is given. But it falls under 1 higher up. Counting only energies below 5 eV, it stays there longest from 0.37 eV, and that stretch ends at 0.72 eV. It stays under 1 from the plasmon up to 0.72 eV, which is a clear window of 0.24 eV.", "At 633 nm, by axis, ε is −5.0 + 6.2i across c and 7.2 + 6.0i along c. Depending on the polarisation, it reflects 57% across c and 29% along c, a contrast of 28 points.", "Between 0.5 and 5 eV, a small sphere of it in water absorbs with its most prominent peak at 2.08 eV, where its cross-section for each volume is 33 μm² per μm³ and ε is −2.4 + 4.6i for the polarisation that absorbs most. By 5 eV that cross-section has risen further, to 49. The sphere's plasmon needs ε₁ near −3.5 and a small ε₂.", "From 0.3 eV, the lowest energy that is looked at, to 0.43 eV the crystal is hyperbolic: ε₁ is negative for one polarisation and positive for another, and in both larger in size than ε₂. The loss matters least at 0.32 eV, where ε is −29 + 16i across c and 6.2 + 1.7i along c. Its upper end is set by the negative ε₁, and just beyond it ε is −4.7 + 5.5i across c.", "The remaining notes are on the crystal's structure and ground state.", "The crystal's relaxation began in space group C2/m with 3 atoms in the primitive cell, and ended within 0.03 Å of the higher symmetry of space group R-3m.", "The crystal lies 15 meV per atom above another structure of this formula, one from the Materials Project in space group P-3m1.", "Spin–orbit coupling takes the ground state's density of states at the Fermi level from 0.19 to 0.23 per eV per atom."]}, "run_times": {"this_property": ["r²SCAN+rVV10 single point with independent-particle optics (3 atoms, 605 k-points, 32 empty bands): 10 min on 4 vCPUs (AMD EPYC)."]}}